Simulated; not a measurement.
{"series": "Knocking H, kicked with any ligands of its own, off Si(111), with one H on each top Si atom, along the normal, after a modification (6 in the cell, or 5.2 per nm²)", "what_changes": "the modifier, and with it the site", "about": "These values are gathered from the members' own records, and the series may have further members that aren't given here. A pair of members is compared in the methods that have both. The methods disagree on it if two put it in opposite orders, each by more than any stated margin, and it's otherwise too close to tell if one is within that margin. Signs are counted likewise. A percentage is null where the mean size is within the margin. Agreement between methods doesn't show that they're right.", "quantities": [{"quantity": "the least kick that takes it off, in eV", "methods_and_checks": ["Molecular dynamics in r²SCAN in VASP, on few k-points, with each threshold found to within 3%. Where surfaces are compared, each has one site, chosen for its few bonds to the host, and beside a foreign atom if any is. It needn't be the easiest site. A group's atoms all get the same velocity, and the threshold for a recoil of just one of them could be quite different. A sample was searched again in other functionals. Three thresholds in r²SCAN were checked against electron-beam damage. A threshold's largest part is the energy to free an atom, which was checked by 24 elements' cohesive energies, without zero-point or spin–orbit terms. In r²SCAN those are a mean of 0.36 eV (6%) off, and the differences between elements 0.51 eV (25%), of which 94% have the right sign. The three thresholds meet the marks that were set beforehand, but those differences miss theirs, of 20%, so a comparison between elemental solids is rough."], "members": [{"member": "added H: H from atom 76, with 1 bond to Si", "r²SCAN": 4.18}, {"member": "added HCl: H from atom 49, with 1 bond to Si", "r²SCAN": 4.13}, {"member": "added HF: H from atom 71, with 1 bond to Si", "r²SCAN": 4.06}]}, {"quantity": "the frozen removal energy, in eV", "methods_and_checks": ["In VASP, on few k-points. The energy to take the kicked atoms far away with every atom frozen, theirs and the slab's, as single points on the r²SCAN structure. The slab and the free atoms are each neutral, and each the lowest that a few starting spins led to. The other methods start from r²SCAN's electronic states, and only rVV10 has long-range dispersion. Nothing relaxes, so it's more than a desorption energy. It can't be measured."], "members": [{"member": "added H: H from atom 76, with 1 bond to Si", "r²SCAN": 3.82, "r²SCAN+rVV10": 3.83, "PBEsol": 3.85, "RPBE": 3.69, "HSE06": 3.81}, {"member": "added HCl: H from atom 49, with 1 bond to Si", "r²SCAN": 3.7, "r²SCAN+rVV10": 3.71, "PBEsol": 3.73, "RPBE": 3.55, "HSE06": 3.68}, {"member": "added HF: H from atom 71, with 1 bond to Si", "r²SCAN": 3.71, "r²SCAN+rVV10": 3.72, "PBEsol": 3.75, "RPBE": 3.58, "HSE06": 3.7}], "agreement": {"margin": 0.1, "all methods": {"on_each_member's_sign": {"agree": 3, "disagree": 0}, "on_each_pair's_order": {"agree": 1, "disagree": 0, "too_close_to_tell": 2}}, "r²SCAN+rVV10 against r²SCAN": {"on_each_member's_sign": {"agree": 3, "disagree": 0}, "on_each_pair's_order": {"agree": 2, "disagree": 0, "too_close_to_tell": 1}, "mean_difference": 0.01, "mean_absolute_difference_as_percent_of_the_mean_size": 0.3, "mean_absolute_difference_in_changes_between_members_as_percent_of_their_mean_size": null}, "PBEsol against r²SCAN": {"on_each_member's_sign": {"agree": 3, "disagree": 0}, "on_each_pair's_order": {"agree": 1, "disagree": 0, "too_close_to_tell": 2}, "mean_difference": 0.0333, "mean_absolute_difference_as_percent_of_the_mean_size": 0.9, "mean_absolute_difference_in_changes_between_members_as_percent_of_their_mean_size": null}, "RPBE against r²SCAN": {"on_each_member's_sign": {"agree": 3, "disagree": 0}, "on_each_pair's_order": {"agree": 2, "disagree": 0, "too_close_to_tell": 1}, "mean_difference": -0.137, "mean_absolute_difference_as_percent_of_the_mean_size": 3.7, "mean_absolute_difference_in_changes_between_members_as_percent_of_their_mean_size": null}, "HSE06 against r²SCAN": {"on_each_member's_sign": {"agree": 3, "disagree": 0}, "on_each_pair's_order": {"agree": 2, "disagree": 0, "too_close_to_tell": 1}, "mean_difference": -0.0133, "mean_absolute_difference_as_percent_of_the_mean_size": 0.4, "mean_absolute_difference_in_changes_between_members_as_percent_of_their_mean_size": null}}}]}